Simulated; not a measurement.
{"formula": "Ti4Mo3Rh", "space_group": "Pmmm", "property": "optical response and colour of a metal", "method": {"name": "r²SCAN", "program": "dft", "known_error": "In our tests on 21 metals, its reflectance near 633 nm missed the measured one by 4 percentage points in the median, but by 19 to 28 in copper, TiN and AuAl₂, and in an earlier test by 38 in VN."}, "notes": ["The spectrum is that of independent particles, without local fields or spin–orbit coupling. The free electrons' damping isn't calculated, but taken as 0.1 eV. The transitions between bands are smeared by 0.1 eV, and their lifetimes, which would smooth peaks and dips, are left out.", "A reflectance is a flat surface's at normal incidence, and the colour is that of its mirror reflection in daylight. They and ε are means over polarisations. The film is free-standing and has that mean ε, and the sunlight is AM1.5G. The sphere is far smaller than the wavelength, and a value for a range is a mean over photon energy.", "The lowest plasmon is taken as the first energy at which ε₁ rises through zero with an ε₂ under 2, or under 5 if that zero is sharp. The strongest peak of energy loss can lie far higher. Over 8 eV ε₁ often grazes zero, so the plasmon can be many eV wide, and another zero could have counted. Its energy hasn't been tested against measurement."], "structure": {"cell": {"a": 3.102, "b": 4.479, "c": 8.857}, "sites": [["Ti", "1a", 0, 0, 0], ["Ti", "1c", 0, 0, 0.5], ["Ti", "2r", 0, 0.5, 0.2533], ["Mo", "1f", 0.5, 0.5, 0], ["Mo", "2s", 0.5, 0, 0.2513], ["Rh", "1h", 0.5, 0.5, 0.5]], "relaxed_in": "r²SCAN", "starting_structure": "a calculated one from the Alexandria database"}, "values": {"unscreened_plasma_energy_of_free_electrons_eV": 5.98, "least_unscreened_plasma_energy_over_polarisations_eV": 4.86, "polarisation_of_plasmon_and_onset": "along a", "lowest_plasmon_eV": 10.95, "interband_onset_eV": null, "reflectance_percent": {"450 nm": 54, "550 nm": 56, "633 nm": 59, "650 nm": 59}, "permittivity_at_633_nm": {"ε1": -3.9, "ε2": 22}, "interband_ε2": {"0.5 eV": 91, "0.75 eV": 56, "1 eV": 40, "1.25 eV": 29, "1.5 eV": 26, "2 eV": 22, "3 eV": 19, "5 eV": 12}, "plasmonic_quality_−ε1/ε2_at_633_nm": 0.17, "colour_CIELAB": {"L*": 80, "a*": 1, "b*": 3, "C*": 3}, "sunlight_absorbed_by_an_opaque_piece_percent": 34, "daylight_through_a_10_nm_film_percent": 20, "width_of_hyperbolic_range_eV": 0.0, "absorption_of_a_small_sphere_in_water_um2_per_um3": {"400 to 700 nm": 12, "700 to 1350 nm": 4.2}, "mean_interband_ε2_from_800_to_2500_nm": 44}, "ground_state": {"method": "r²SCAN", "program": "dft", "energy_above_hull_meV_per_atom": 65, "magnetic_order": "none"}, "notes_on_the_results": {"notes": ["The free electrons' plasma energy is 5.98 eV (7.2 along a, 5.7 along b and 4.9 along c). The plasmon is given for light polarised along a, where the crystal conducts best. That polarisation's ε₁ first rises through zero at 3.29 eV, but with an ε₂ of 17 that is too damped to count as a plasmon. The lowest zero that is sharp, or has little loss, is the plasmon at 10.95 eV.", "Up to 8 eV, the mean ε₂ of the transitions between bands has a local peak of 24 at 3.7 eV. For light polarised along a, the ε₂ of the transitions between bands is already over 1 at 0.3 eV, the lowest energy that is looked at, so no onset is given. A clear window, in which it stays under 1 just above the plasmon, is looked for only where the plasmon lies under 5 eV.", "At 633 nm, depending on the polarisation, it reflects 62% along a, 56% along b and 59% along c, a contrast of 6 points.", "The absorption of a small sphere of it in water has no strong, clear peak between 0.5 and 5 eV, but rises to 36 μm² per μm³ by 5 eV. The sphere's plasmon needs ε₁ near −3.5 and a small ε₂.", "From 2.10 eV to 3.28 eV, ε₁ is negative for one polarisation and positive for another, and that is the widest of several such stretches. But to count as hyperbolic it has to be larger in size than ε₂ in both, and no such range is 0.05 eV wide. Within that stretch it comes nearest at 3.08 eV, where ε is −1.9 + 17i along a, 2.1 + 19i along b and 0.93 + 21i along c."]}, "run_times": {"this_property": ["r²SCAN single point with independent-particle optics (8 atoms, 512 k-points, 134 bands, k·p interpolation between the k-points): 2.0 min on 4 vCPUs (AMD EPYC)."]}}